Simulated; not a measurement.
{"formula": "C2H8AsNO3", "space_group": "P2_1", "property": "spin–orbit splittings at the band edges", "method": {"name": "r²SCAN with spin–orbit coupling", "program": "dft", "known_error": "In our tests on 11 semiconductors with no atom heavier than tellurium, r²SCAN's split-off energies were typically 5% under the measured ones (in Carrier and Wei, arXiv:cond-mat/0403409), while its gaps are usually too narrow, and its spin splittings have had only one test against measurement (Sakano et al., arXiv:1205.3005)."}, "notes": ["The bands, and so the gap, were made self-consistent with spin–orbit coupling, with no atom moved.", "Coordinates of k are in the reciprocal axes of the conventional cell.", "The remaining notes are on the crystal's structure and ground state.", "The gap in r²SCAN+rVV10 is typically 20 to 30% too narrow, by our tests."], "structure": {"cell": {"a": 4.681, "b": 18.615, "c": 6.097, "beta": 91.95}, "sites": [["C", "2a", 0.0286, 0, 0.3383], ["C", "2a", 0.0872, 0.452, 0.8429], ["C", "2a", 0.4664, 0.3733, 0.3058], ["C", "2a", 0.459, 0.815, 0.8568], ["H", "2a", 0.0444, 0.1076, 0.4094], ["H", "2a", -0.0043, 0.933, 0.8506], ["H", "2a", 0.0693, 0.3961, 0.786], ["H", "2a", 0.0954, 0.4936, 0.5151], ["H", "2a", 0.1081, 0.3296, 0.4111], ["H", "2a", 0.1918, 0.088, 0.1692], ["H", "2a", 0.1761, 0.5889, 0.8121], ["H", "2a", 0.2512, 0.9867, 0.3803], ["H", "2a", 0.2419, 0.8227, 0.9121], ["H", "2a", 0.315, 0.4639, 0.8755], ["H", "2a", 0.293, 0.7381, 0.6468], ["H", "2a", 0.3447, 0.2394, 0.3436], ["H", "2a", 0.3933, 0.3164, 0.0009], ["H", "2a", 0.4109, 0.8647, 0.5393], ["H", "2a", 0.4781, 0.6996, 0.859], ["H", "2a", 0.4721, 0.9253, 0.76], ["As", "2a", -0.0025, 0.7174, 0.2542], ["As", "2a", 0.5013, 0.1002, 0.7807], ["O", "2a", 0.033, 0.2495, 0.4833], ["O", "2a", 0.0729, 0.9642, 0.9677], ["O", "2a", 0.1346, 0.1259, 0.7084], ["O", "2a", 0.1691, 0.3762, 0.3438], ["O", "2a", 0.3675, 0.6901, 0.2857], ["O", "2a", 0.5066, 0.1091, 0.0607], ["N", "2a", 0.0194, 0.0765, 0.2701], ["N", "2a", 0.474, 0.7434, 0.7515]], "relaxed_in": "r²SCAN+rVV10", "starting_structure": "a measured one from the Crystallography Open Database"}, "values": {"r²SCAN_gap_without_the_coupling_eV": 4.47, "r²SCAN_gap_with_the_coupling_eV": 4.47, "valence_top_at": "zone-boundary point k = (0, 0, 0.5)", "conduction_bottom_at": "zone-boundary point k = (0, 0, 0.5)", "valence_spin_splitting_meV": 0, "valence_spin_splitting_coefficient_α_eV_Å": "under 0.05", "conduction_spin_splitting_meV": 0, "conduction_spin_splitting_coefficient_α_eV_Å": "under 0.05"}, "ground_state": {"method": "r²SCAN+rVV10", "program": "dft", "energy_above_hull_meV_per_atom": 114, "magnetic_order": "none"}, "notes_on_the_results": {"notes": ["Without the coupling, neither edge is a threefold level that lies clear of the other bands, so no split-off energy is given.", "Spins at the valence edge: the band's two branches lie within 1 meV of each other. Near the zone-boundary point k = (0, 0, 0.5) they have no splitting that is linear in k, or one with a coefficient under 0.05 eV Å. The fit gives about 0.033, which is too small to be resolved here.", "Spins at the conduction edge: the band's two branches lie within 1 meV of each other. Near the zone-boundary point k = (0, 0, 0.5) they have no splitting that is linear in k, or one with a coefficient under 0.05 eV Å. The fit gives about 0.020, which is too small to be resolved here."]}, "run_times": {"this_property": ["r²SCAN single point, 2 runs (60 atoms): 15 s (18 k-points) and 32 s (84 k-points) on 16 vCPUs (AMD EPYC).", "r²SCAN single point with band energies, 3 runs (60 atoms, 18 k-points): from 15 s (bands at 10 k-points) to 35 s (bands at 58 k-points) on 16 vCPUs (AMD EPYC), summing to 71 s.", "r²SCAN+SOC single point with band energies (60 atoms, 18 k-points, with a search for the band edges over many further k-points): 3.3 min on 16 vCPUs (AMD EPYC).", "Together these used 85 vCPU-minutes."]}}